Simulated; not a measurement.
{"formula": "(NH4)2SnCl6", "space_group": "Fm-3m", "property": "orbital make-up of the electronic states", "method": {"name": "r²SCAN+rVV10, with Löwdin's projections of the states", "program": "our DFT code", "known_error": "In our tests on 61 crystals, our DFT code and VASP agreed within 0.05 eV on a centre and 1 point on a share nine times in ten, but another choice of orbitals often changes a share by 10 to 60% of itself, and typically moves a centre by 0.1 eV, or by 0.3 for an early metal's d and 0.7 for a metal's p."}, "notes": ["Our DFT code projects the states on free atoms' orbitals, made orthogonal by Löwdin's method, and our own script averages over energy, so counts and shares are approximate.", "A shell's centre is the mean energy of the middle 80% of its filled states, over all its element's atoms, and its marks are the means around their 10% and 90% points. Its count includes its share of the bonds, so a formally empty shell has one too.", "What a shell has below the lowest energy that is counted, as in the 2s bands of N, O and F, is left out, so its count can be short.", "Energies are from the valence-band top, and states are counted down to −12 eV, or −17 for Sn 5s. A shell may have gaps between its marks, so its centre is a mean and needn't be a level. Weight in a distant band can pull a mark far out, and the centre too.", "The shares of the highest filled and the lowest empty state are means over any states that are degenerate with them. Those within 0.3 eV can differ, since a flatter band nearby can outweigh that state.", "The rest of the states lies in shells that aren't named, such as most elements' outer s, or in no orbital, as between the atoms.", "These states are calculated without spin–orbit coupling, which would split Sn 5p.", "The remaining notes are on the crystal's structure and ground state.", "In a crystal of molecules, the gap in r²SCAN+rVV10 was typically 35 to 45% narrower than by G₀W₀ in our tests."], "values": {"filled_shells": {"N 2p": {"electrons_per_atom": 4.2, "centre_eV": -7.59, "lower_mark_eV": -7.6, "upper_mark_eV": -7.5}, "H 1s": {"electrons_per_atom": 0.4, "centre_eV": -7.59, "lower_mark_eV": -7.6, "upper_mark_eV": -7.0}, "Sn 5s": {"electrons_per_atom": 1.1, "centre_eV": -7.88, "lower_mark_eV": -14.6, "upper_mark_eV": -5.9}, "Sn 5p": {"electrons_per_atom": 1.1, "centre_eV": -3.07, "lower_mark_eV": -3.4, "upper_mark_eV": -2.7}, "Cl 3p": {"electrons_per_atom": 5.5, "centre_eV": -1.25, "lower_mark_eV": -3.2, "upper_mark_eV": -0.3}}, "shares_within_0.3_eV_of_the_valence_band_top_percent": {"Cl 3p": 99}, "shares_within_0.3_eV_of_the_conduction_band_bottom_percent": {"Cl 3p": 46, "Sn 5s": 45, "the rest": 8}, "shares_of_the_highest_filled_state_percent": {"Cl 3p": 100}, "shares_of_the_lowest_empty_state_percent": {"Cl 3p": 46, "Sn 5s": 45, "the rest": 9}}, "structure": {"cell": {"a": 10.051}, "sites": [["N", "8c", 0.25, 0.25, 0.25], ["H", "32f", 0.1912, 0.1912, 0.1912], ["Sn", "4a", 0, 0, 0], ["Cl", "24e", 0.2428, 0, 0]], "relaxed_in": "r²SCAN+rVV10", "starting_structure": "a calculated one from the Materials Project"}, "ground_state": {"method": "r²SCAN+rVV10", "program": "our DFT code", "energy_above_hull_meV_per_atom": 15, "magnetic_order": "none"}, "notes_on_the_results": {"notes": ["The remaining notes are on the crystal's structure and ground state.", "The crystal lies 15 meV per atom above another structure of this formula, a measured one (COD 9013381) in space group Fm-3m too but with its atoms arranged differently."]}, "run_times": {"this_property": ["Our DFT code, r²SCAN+rVV10 single point with density of states (17 atoms, 5×5×5 k-mesh, 10×10×10 k-mesh for the density of states): 9 s on 16 vCPUs (Intel Xeon)."]}}